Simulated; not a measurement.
{"formula": "YZn3", "space_group": "Pnma", "property": "optical response and colour of a metal", "method": {"name": "r²SCAN", "program": "dft", "known_error": "In our tests on 21 metals, its reflectance near 633 nm missed the measured one by 4 percentage points in the median, but by 19 to 28 in copper, TiN and AuAl₂, and in an earlier test by 38 in VN."}, "notes": ["The spectrum is that of independent particles, without local fields or spin–orbit coupling. The free electrons' damping isn't calculated, but taken as 0.1 eV. The transitions between bands are smeared by 0.1 eV, and their lifetimes, which would smooth peaks and dips, are left out.", "A reflectance is a flat surface's at normal incidence, and the colour is that of its mirror reflection in daylight. They and ε are means over polarisations. The film is free-standing and has that mean ε, and the sunlight is AM1.5G. The sphere is far smaller than the wavelength, and a value for a range is a mean over photon energy. The dip is the lowest clear local minimum from 390 to 750 nm, and its place is only rough.", "The lowest plasmon is taken as the first energy at which ε₁ rises through zero with an ε₂ under 2, or under 5 if that zero is sharp. The strongest peak of energy loss can lie far higher. Over 8 eV ε₁ often grazes zero, so the plasmon can be many eV wide, and another zero could have counted. Its energy hasn't been tested against measurement."], "structure": {"cell": {"a": 6.644, "b": 4.338, "c": 10.009}, "sites": [["Y", "4c", 0.2202, 0.25, 0.1601], ["Zn", "4c", 0.0845, 0.25, 0.8541], ["Zn", "4c", 0.2761, 0.25, 0.4554], ["Zn", "4c", 0.4619, 0.25, 0.8931]], "relaxed_in": "r²SCAN", "starting_structure": "a measured one from the Crystallography Open Database"}, "values": {"unscreened_plasma_energy_of_free_electrons_eV": 3.78, "least_unscreened_plasma_energy_over_polarisations_eV": 3.21, "polarisation_of_plasmon_and_onset": "along b", "lowest_plasmon_eV": 13.34, "interband_onset_eV": null, "reflectance_percent": {"450 nm": 55, "550 nm": 53, "633 nm": 56, "650 nm": 57}, "permittivity_at_633_nm": {"ε1": -1.7, "ε2": 20}, "dip_in_reflectance": {"wavelength_nm": 500, "reflectance_percent": 53}, "interband_ε2": {"0.5 eV": 57, "0.75 eV": 41, "1 eV": 40, "1.25 eV": 34, "1.5 eV": 26, "2 eV": 20, "3 eV": 14, "5 eV": 7.5}, "plasmonic_quality_−ε1/ε2_at_633_nm": 0.08, "colour_CIELAB": {"L*": 78, "a*": 3, "b*": -1, "C*": 3}, "sunlight_absorbed_by_an_opaque_piece_percent": 40, "daylight_through_a_10_nm_film_percent": 23, "width_of_hyperbolic_range_eV": 0.0, "absorption_of_a_small_sphere_in_water_um2_per_um3": {"400 to 700 nm": 14, "700 to 1350 nm": 4.9}, "mean_interband_ε2_from_800_to_2500_nm": 38}, "ground_state": {"method": "r²SCAN", "program": "dft", "energy_above_hull_meV_per_atom": 0, "magnetic_order": "none"}, "notes_on_the_results": {"notes": ["The free electrons' plasma energy is 3.78 eV (3.8 along a, 4.2 along b and 3.2 along c). The plasmon is given for light polarised along b, where the crystal conducts best. That polarisation's ε₁ first rises through zero at 0.85 eV, but with an ε₂ of 36 that is too damped to count as a plasmon. The lowest zero that is sharp, or has little loss, is the plasmon at 13.34 eV.", "For light polarised along b, the ε₂ of the transitions between bands is already over 1 at 0.3 eV, the lowest energy that is looked at, so no onset is given. A clear window, in which it stays under 1 just above the plasmon, is looked for only where the plasmon lies under 5 eV.", "At 633 nm, by axis, ε is −1.3 + 16i along a, −5.3 + 15i along b and 1.5 + 30i along c. Depending on the polarisation, it reflects 52% along a, 57% along b and 59% along c, a contrast of 7 points.", "The absorption of a small sphere of it in water has no strong, clear peak between 0.5 and 5 eV, but rises to 68 μm² per μm³ by 5 eV. The sphere's plasmon needs ε₁ near −3.5 and a small ε₂.", "From 2.05 eV to 3.71 eV, ε₁ is negative for one polarisation and positive for another, and that is the widest of several such stretches. But to count as hyperbolic it has to be larger in size than ε₂ in both, and no such range is 0.05 eV wide. Within that stretch it comes nearest at 2.92 eV, where ε is −6.8 + 19i along a, 3.7 + 13i along b and −10 + 13i along c."]}, "run_times": {"this_property": ["r²SCAN single point with independent-particle optics (16 atoms, 210 k-points, 105 empty bands): 58 min on 4 vCPUs (AMD EPYC)."]}}